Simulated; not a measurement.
{"formula": "ZnIn2SeS3", "space_group": "P1", "property": "second-order optical susceptibility", "method": {"name": "r²SCAN perturbation theory to third order, for the electrons at low frequency with the ions held, on the structure from r²SCAN+rVV10", "program": "The DFT code, with our own scripts for the figures over directions", "known_error": "In our tests on 17 crystals with gaps over 1.5 eV in r²SCAN, a main entry was typically 15% from the one measured with infrared light and at worst 3 times it, in NaNO₂, and small entries were far rougher."}, "notes": ["The response has local fields but no excitons, and keeps r²SCAN's own gap, which is about 1.8 eV on its k-mesh, though a mesh can miss the band edges.", "d is half of χ⁽²⁾, in Voigt's notation with x along a, y along b and z normal to both. Symmetry, and Kleinman's at low frequency, gives the entries that aren't listed, and all change sign in the inverted crystal.", "A powder's d is Kurtz and Perry's root mean square over orientations, which ignores phase matching. The largest d is a size, without its sign.", "Miller's ratio is the powder's d over the cube of the mean linear susceptibility.", "The remaining notes are on the crystal's structure and ground state.", "The gap in r²SCAN+rVV10 is typically 20 to 30% too narrow, by our tests."], "structure": {"cell": {"a": 5.517, "b": 5.527, "c": 6.79, "alpha": 113.39, "beta": 113.33, "gamma": 90.5}, "sites": [["Zn", "1a", 0, 0, 0], ["In", "1a", 0.5049, 0.492, 0.9967], ["In", "1a", 0.7464, 0.2371, 0.4915], ["Se", "1a", 0.1351, 0.6498, 0.7246], ["S", "1a", 0.3532, 0.3751, 0.2514], ["S", "1a", 0.6205, 0.0905, 0.744], ["S", "1a", 0.9047, 0.8644, 0.2512]], "relaxed_in": "r²SCAN+rVV10", "starting_structure": "a calculated one from the Open Quantum Materials Database"}, "values": {"powder_d_pm_per_V": 19.4, "largest_d_with_pump_and_harmonic_polarised_alike_pm_per_V": 29.7, "light_polarised_for_that_d": "at θ = 55° from z and φ = 48° from x", "d_pm_per_V": {"d14": 22.8, "d23": 2.31, "d32": 2.03, "d12": 1.87, "d11": 1.72, "d22": 1.29, "d31": -0.77, "d33": 0.63, "d13": -0.59, "d16": -0.56}, "refractive_indices_for_light_polarised": {"at θ = 69° from z and φ = 133° from x": 2.424, "at θ = 49° from z and φ = 22° from x": 2.434, "at θ = 49° from z and φ = −118° from x": 2.442}, "miller_ratio_pm_per_V": 0.163}, "ground_state": {"method": "r²SCAN+rVV10", "program": "dft", "energy_above_hull_meV_per_atom": 25, "magnetic_order": "none"}, "run_times": {"this_property": ["r²SCAN DFPT Raman tensors and χ⁽²⁾ with their ground state (7 atoms, 4×4×4 k-mesh, 384-point k-mesh for the density and further k-points of its own for the field's response): 10 min on 16 vCPUs (AMD EPYC)."]}}